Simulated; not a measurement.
{"formula": "YPO", "space_group": "Pnma", "property": "band gap", "method": {"name": "HSE06, without phonons or spin–orbit coupling", "program": "dft", "known_error": "In our tests HSE06 closed several narrow gaps, of up to 0.3 eV, and an optical one of 0.75 eV. A zero can also be false where the real crystal has a lower symmetry."}, "notes": ["The calculation keeps the crystal's symmetry, so it could miss a gap that needs orbitals or charges to order, or atoms to pair."], "caution": "The crystal's structure or ground state is in some doubt; see the notes after the results.", "values": {"band_gap_eV": 0.0}, "structure": {"cell": {"a": 15.286, "b": 3.365, "c": 3.387}, "sites": [["Y", "4c", 0.159, 0.25, 0.2326], ["P", "4c", 0.0005, 0.25, 0.725], ["O", "4c", 0.3082, 0.25, 0.2351]], "relaxed_in": "r²SCAN", "starting_structure": "a calculated one from the Alexandria database"}, "ground_state": {"method": "r²SCAN", "program": "dft", "energy_above_hull_meV_per_atom": 90, "band_gap_eV": 0.0, "magnetic_order": "none"}, "notes_on_the_results": {"notes": ["The bands touch, cross or nearly do, so any gap is under 0.05 eV.", "The band edges aren't followed once the gap has closed, so how far the bands overlap or have crossed is unknown.", "The remaining notes are on the crystal's structure and ground state.", "The ground state's bands, in r²SCAN, touch or overlap only slightly, and that functional can close a real gap."]}, "run_times": {"this_property": ["HSE06 single point with band energies (12 atoms, 98 k-points, bands at 4 k-points): 11 s on 16 vCPUs (AMD EPYC)."]}}